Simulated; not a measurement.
{"formula": "Rb3LaEr2Te6", "space_group": "C2/m", "property": "effective masses", "method": {"name": "r²SCAN+rVV10 without spin–orbit coupling or phonons, as the bare bands' conductivity masses, averaged over each edge's carriers at 300 K", "program": "Our DFT code and BoltzTraP2 26.3.1", "known_error": "We have no test with 4f electrons in the core, and in our tests against HSE06 with spin–orbit coupling, r²SCAN's mean masses were 8% off for the electrons of 12 semiconductors and 13% off for the holes of nine, which were mostly too light."}, "notes": ["A carrier's mass is the harmonic mean over directions.", "The distance to the next band is the least at one k-point, among the states within 0.1 eV of the edge.", "Spin–orbit coupling on its heavy atoms can change the masses markedly.", "Real 4f levels, which are left out, can lie within the gap, and then take the place of a band edge.", "Coordinates of k are in the reciprocal axes of the conventional cell.", "The remaining notes are on the crystal's structure and ground state.", "Er is calculated as trivalent, with its 4f electrons held in the core, so their moment and levels are left out. Its PAW file is pslibrary's, regenerated with an added f projector that was set by agreement with VASP.", "The ground state leaves out spin–orbit coupling, which may narrow its gap.", "The gap in r²SCAN+rVV10 is typically 20 to 30% too narrow, by our tests."], "structure": {"cell": {"a": 7.853, "b": 13.603, "c": 8.827, "beta": 107.29}, "sites": [["Rb", "2a", 0, 0, 0], ["Rb", "4g", 0, 0.3377, 0], ["La", "2d", 0, 0.5, 0.5], ["Er", "4h", 0, 0.1672, 0.5], ["Te", "4i", 0.2201, 0, 0.7017], ["Te", "8j", 0.2416, 0.3265, 0.7036]], "relaxed_in": "r²SCAN+rVV10", "starting_structure": "a calculated one from the Alexandria database"}, "values": {"electron_mass_mₑ": 0.53, "electron_masses_by_direction_mₑ": {"along b": 0.47, "at 2° from a": 0.48, "at 2° from the normal to the ab plane": 0.71}, "electron_density_of_states_mass_mₑ": 1.4, "effective_density_of_conduction_states_at_300_K_per_cm3": 4.1e+19, "conduction_bottom_at": "zone-boundary point k = (0, 1, 0)", "distance_to_the_next_conduction_band_eV": 0.16, "hole_mass_mₑ": 0.61, "hole_masses_by_direction_mₑ": {"along a": 0.43, "along b": 0.44, "normal to the ab plane": 2.8}, "hole_density_of_states_mass_mₑ": 1.1, "effective_density_of_valence_states_at_300_K_per_cm3": 3e+19, "valence_top_at": "Γ", "distance_to_the_next_valence_band_eV": 0.0}, "ground_state": {"method": "r²SCAN+rVV10", "program": "our DFT code", "energy_above_hull_meV_per_atom": 6, "magnetic_order_without_4f_moments": "none"}, "run_times": {"this_property": ["Our DFT code, r²SCAN+rVV10 single point with band energies, 6 runs (12 atoms, 3×3×3 k-mesh): from 13 s (bands at 39 k-points) to 37 s (bands at 320 k-points) on 16 vCPUs, summing to 2.5 min.", "BoltzTraP2, band interpolation and Boltzmann transport (12 atoms, 6 bands, 803 irreducible k-points): 16 s on 4 vCPUs (AMD EPYC).", "Together these used 41 vCPU-minutes."]}}